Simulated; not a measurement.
{"formula": "Zn4SeS3", "space_group": "P-43m", "property": "core-level binding energy in X-ray photoemission", "of": {"line": "Se 3d5/2"}, "method": {"name": "HSE06 without the valence electrons' spin–orbit coupling, with a core electron taken out of one atom in a supercell of 32 atoms, and the valence electrons relaxed (ΔSCF)", "program": "dft", "known_error": "In our tests without moments, this calculation in HSE06 put 15 measured lines of elements past Ti too low by 0.4 to 2.8 eV, so only differences between one element's crystals should be set against measurements."}, "notes": ["The hole leaves the supercell charged. The DFT code adds 0.42 eV for its periodic images, with the electrons' permittivity of 5.7 that it gives in r²SCAN.", "Counted from the valence band's top, an energy tells as much of that top as of the atom's charge, and a spectrum that is counted from the Fermi level would lie higher.", "The energies are the calculation's own, with no measured line to set their scale. In the supercell, the DFT code's search for a lower state of the electrons was off. Satellites, vibrations and surfaces are left out.", "The remaining notes are on the crystal's structure and ground state.", "The gap in r²SCAN is typically 20 to 30% too narrow, by our tests."], "values": {"binding_energy_from_the_valence_band_top_eV": 52.33, "counted_from": "the valence band's top"}, "structure": {"cell": {"a": 5.459}, "sites": [["Zn", "4e", 0.2563, 0.2563, 0.2563], ["Se", "1a", 0, 0, 0], ["S", "3c", 0, 0.5, 0.5]], "relaxed_in": "r²SCAN", "starting_structure": "an ordered model of a disordered alloy, made by putting other elements into a structure from the Materials Project or the Crystallography Open Database and relaxing it with the learned potential PET-OMat"}, "ground_state": {"method": "r²SCAN", "program": "dft", "energy_above_hull_meV_per_atom": 8, "magnetic_order": "none"}, "notes_on_the_results": {"notes": ["The same calculation in plain r²SCAN gives 53.75 eV. Part of that difference is the core's own, and alike in all of the element's crystals."]}, "run_times": {"this_property": ["HSE06 single point (8 atoms, 32 k-points): 7 s on 16 vCPUs (AMD EPYC).", "r²SCAN DFPT permittivity and Born charges with their ground state (8 atoms, 108 k-points, 108-point k-mesh for the density and further k-points of its own for the field's response): 41 s on 4 vCPUs (AMD EPYC).", "pydefect, image-charge correction: 2 s on 4 vCPUs (AMD EPYC).", "HSE06 ΔSCF core-level binding energy from a ground state and a spin-polarised core-hole run (32 atoms, 2×2×2 k-mesh): 10 min on 16 vCPUs (Intel Xeon).", "r²SCAN single point (8 atoms, 32 k-points): 4 s on 4 vCPUs (AMD EPYC).", "r²SCAN ΔSCF core-level binding energy from a ground state and a spin-polarised core-hole run (32 atoms, 2×2×2 k-mesh): 10 s on 16 vCPUs (AMD EPYC).", "Together these used 2.8 vCPU-hours."]}}